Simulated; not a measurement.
{"step": "SiI4* → SiI3* + I*", "face": "tetragonal MoSi₂(110)", "about": "Part of a network of reactions for the thermal atomic layer deposition of MoSi2 on itself. The slab was cut from the crystal at rev-vdW-DF2's lattice (a = 3.215, c = 7.867 Å), and is 6.8 Å thick, with its lowest 50% of atoms held and Mo and Si outermost. In rev-vdW-DF2 its surface energy is 8% above that of the lowest face that was tried, (112), at chemical potentials midway between those of the film's equilibria with its two neighbouring solids. In rev-vdW-DF2's tests of this slab with Cl, CO and an adatom, a finer k-mesh than the energies' moved an energy of adsorption by up to 0.005 eV (0.2%), a wider cell (where the site was the same) by 0.007 eV (0.3%), and more held layers by 0.04 eV (2.1%), where the percentages are of those energies' mean size. The film is taken to be this form of the crystal, though it may grow in another, or be amorphous.", "method": "Plane-wave PAW DFT in our DFT code. rev-vdW-DF2 made the structures and vibrations, from starts that learned potentials proposed, and r²SCAN+rVV10, optB88-vdW and RPBE are single points on those structures. optB88-vdW is close kin to rev-vdW-DF2, so their agreement shows little, and RPBE has no dispersion, so it binds large fragments too weakly. A star marks what is adsorbed. Each fragment is alone in its cell on a clean face, where a film that grows is crowded and rough. Energies are electronic, with no zero-point energy unless they say so. The slab is Mo28Si56, with its lowest 42 atoms held, in a cell of 1.25 nm² by 25 Å, with a dipole correction. Its k-mesh is 2×2 shifted for structures and 3×3 for energies, which are extrapolated from a Gaussian smearing of 0.2 eV. Each energy had a search for lower electronic states. rev-vdW-DF2's also tested for a magnet, and the other methods have spin only where it found one. Wavenumbers are with the slab held still, so by the reduced mass the stretch of a bond to one of its atoms is too low, by up to about half where that atom is much the lighter. Reactants and products are each at their lowest found, and apart, from runs that aren't among those timed here. For a metal complex that any cycle doses, a whole silane, H2, O2, O3 and N2O, that is only among the forms in which it lands from the gas. Free molecules and solids were relaxed in rev-vdW-DF2 too, in cells and meshes of their own, and each method has one cutoff for them and the slab. Atoms count as bonded within 1.22 times the sum of their covalent radii plus 0.1 Å, and hollows of different stacking aren't told apart.", "search": "The learned potential PET-MAD began 18 scans and 40 guesses with the bonds half made, and refined the lowest, which it also tried at 24 other places. Another learned potential climbed from 32 copies of the lowest tops. DFT tried 2 of the lowest paths, and a lower one may exist. Moves between sites and conformers are taken to be faster than the step. One calculator jumped between all these structures, which is the likely cause of any warning on its trajectory's energy.", "known_errors": ["Against 15 barriers of small molecules on Ru, Rh, Ir and NiAl, derived from measurements (three are those of functionals that match molecular beams, one of them RPBE), the mean absolute error was 0.41 eV (46% of the mean size) in rev-vdW-DF2, 0.50 (55%) in r²SCAN+rVV10, 0.35 (39%) in optB88-vdW and 0.16 (18%) in RPBE. On average rev-vdW-DF2 put the 7 from the gas 0.56 eV (77%) too low, the 5 splittings on the surface 0.29 eV (31%) too low and the 3 recombinations 0.28 eV (22%) too high. In rev-vdW-DF2, 29 differences between them of over 0.2 eV (0.87 on average) were 58% off, and 86% had the right sign. So rev-vdW-DF2 missed our pass mark (0.2 eV and 25%, with differences under 50% off and 85% right in sign). RPBE met it. Trends between faces are barely tested. No measured case had a halogen, a precursor or a large ligand, or was on Mo or a silicide.", "A random 162 steps were searched again on PET-MAD alone, about three times as hard and from another seed. In rev-vdW-DF2 its top was over 0.1 eV lower (about 14% of a typical barrier) in 24, and that much higher in 11. Only 10 of the lower ones were converged saddles that lead to the products, and those were at most 0.5 eV lower.", "As a test of the program alone, VASP made r²SCAN+rVV10 single points on the same structures for 1099 steps of smaller fragments without spin. Its barriers differed from our DFT code's by a mean 0.004 eV (0.6% of their mean size), and by at most 0.03."], "outcome": "The top is a saddle that was converged on DFT's forces, with a negative curvature along its mode. DFT relaxations from its two sides gave the structures before and after it. Those could stop at 0.05 eV/Å, so either may be a shelf and no true minimum.", "top_above_the_reactants_eV": {"rev-vdW-DF2": 0.3, "r²SCAN+rVV10": 0.31, "optB88-vdW": 0.28, "RPBE": 0.28, "range": "0.03 eV, 10% of their mean size (0.03 eV without RPBE)"}, "top_above_the_free_molecule_eV": {"rev-vdW-DF2": -2.93, "r²SCAN+rVV10": -2.77, "optB88-vdW": -2.95, "RPBE": -1.2, "range": "1.75 eV, 71% of their mean size (0.18 eV without RPBE)", "signs": "agree"}, "reaction_energy_eV": {"rev-vdW-DF2": -0.84, "r²SCAN+rVV10": -0.88, "optB88-vdW": -0.8, "RPBE": -0.85, "range": "0.08 eV, 9% of their mean size (0.08 eV without RPBE)", "signs": "agree"}, "rates": {"about": "By transition-state theory, at kT/h over the highest in free energy of the top and the two sides, with no tunnelling, diffusion or count of equivalent paths. Where two fragments meet, a constant is per site, and is to be multiplied by both coverages. The adsorbate's atoms vibrate harmonically on a rigid slab, with imaginary modes and those under 50 cm⁻¹ raised to that, which understates the entropy of what is loosely bound.", "°C": [200, 300, 400], "forward": {"rev-vdW-DF2_zero_point_change_to_the_top_eV": 0.0, "rev-vdW-DF2_prefactor_over_the_top_at_300_°C_per_s": "2.7e+12", "log10_rate_constant_per_s": {"rev-vdW-DF2": [9.3, 9.9, 10.3], "r²SCAN+rVV10": [9.2, 9.8, 10.2], "optB88-vdW": [9.4, 10.0, 10.3], "RPBE": [9.5, 10.0, 10.4], "range": [0.3, 0.2, 0.2], "range_without_RPBE": [0.2, 0.2, 0.1]}}, "backward": {"rev-vdW-DF2_zero_point_change_to_the_top_eV": 0.0, "rev-vdW-DF2_prefactor_over_the_top_at_300_°C_per_s": "1.5e+12", "log10_rate_constant_per_s": {"rev-vdW-DF2": [0.1, 2.2, 3.7], "r²SCAN+rVV10": [-0.5, 1.7, 3.3], "optB88-vdW": [0.6, 2.6, 4.1], "RPBE": [0.2, 2.3, 3.7], "range": [1.1, 0.9, 0.8], "range_without_RPBE": [1.1, 0.9, 0.8]}}, "from_the_gas": {"about": "Of an ideal gas that is trapped at every collision, and then either leaves or takes this step, on 15 sites a nm².", "collisions_per_site_and_s_at_10_Pa": [3500.0, 3200.0, 2900.0], "log10_chance_per_collision": {"rev-vdW-DF2": [0.0, 0.0, 0.0], "r²SCAN+rVV10": [0.0, 0.0, 0.0], "optB88-vdW": [0.0, 0.0, 0.0], "RPBE": [0.0, 0.0, 0.0], "range": [0.0, 0.0, 0.0], "range_without_RPBE": [0.0, 0.0, 0.0]}}}, "in_rev-vdW-DF2": {"apart": {"SiI4*": "I to 1 Mo (×3); Si to 1 Si", "I*": "I to 1 Mo", "SiI3*": "I to 1 Mo (×2); Si to 1 Mo and 1 Si"}, "along_the_path": {"before": {"eV_against_the_top_on_the_structures_mesh": -0.31, "parting_I1–Si2_Å": 2.74, "bonded": "I to 1 Mo (×3); Si to 1 Si"}, "top": {"eV_against_the_top_on_the_structures_mesh": 0.0, "parting_I1–Si2_Å": 3.81, "bonded": "I to 1 Mo and 1 Si; Si to 1 Si; I to 1 Mo (×2)"}, "after": {"eV_against_the_top_on_the_structures_mesh": -0.05, "parting_I1–Si2_Å": 4.24, "bonded": "I to 1 Mo and 1 Si; Si to 1 Si; I to 1 Mo (×2)"}}, "at_the_top": {"bonds_to_the_slab_Å": {"I1–Mo(s)": [2.87], "I1–Si(s)": [3.08], "Si2–Si(s)": [2.54], "I4–Mo(s)": [2.88], "I5–Mo(s)": [2.86]}, "own_bonds_Å": {"Si2–I3": 2.52, "Si2–I4": 2.63, "Si2–I5": 2.63}, "bader_charge_e": -0.69, "bader_charges_e": {"I1": -0.4, "Si2": 0.78, "I3": -0.38, "I4": -0.35, "I5": -0.34}, "work_function_eV": {"clean": 4.45, "with_it": 4.82}, "d_band_centre_of_the_bonded_atoms_when_clean_eV": -0.11, "largest_move_of_a_slab_atom_Å": 0.27, "wavenumbers_cm-1": "31i 23 27 30 35 50 60 68 87 100 104 110 236 266 325", "structure_Å": "I1 0.00 0.00 2.62; Si2 1.43 -3.53 2.78; I3 1.15 -2.76 5.17; I4 3.98 -4.18 2.83; I5 -0.16 -5.63 2.79; Si(s) -0.38 1.61 0.03; Mo(s) 0.43 -0.87 -0.07; Si(s) 1.27 -3.31 0.25; Mo(s) 3.91 -3.92 -0.04; Mo(s) -0.39 -5.40 -0.05"}}, "run_times": ["a search for a fragment's poses with the learned potential PET-MAD (89 atoms): 856 s on 16 vCPUs (Intel Xeon).", "a search for a step's saddles with the learned potential PET-MAD (89 atoms): 797 s on 16 vCPUs (AMD EPYC).", "rev-vdW-DF2 search for a saddle and its ends in our DFT code, with the learned potential PET-MAD choosing the steps (89 atoms): 538 s on 16 vCPUs (AMD EPYC).", "rev-vdW-DF2 relaxation of a slab in our DFT code (84 atoms): 23 s on 16 vCPUs (AMD EPYC).", "rev-vdW-DF2 single point on a slab in our DFT code, with a search for lower electronic states, 3 runs (84 to 89 atoms): 23 to 457 s each on 16 vCPUs (AMD EPYC, Intel Xeon).", "r²SCAN+rVV10 single point on a slab in our DFT code, with a search for lower electronic states, 2 runs (84 to 89 atoms): 89 to 294 s each on 16 vCPUs (AMD EPYC, Intel Xeon).", "optB88-vdW single point on a slab in our DFT code, with a search for lower electronic states, 2 runs (84 to 89 atoms): 34 to 46 s each on 16 vCPUs (AMD EPYC).", "RPBE single point on a slab in our DFT code, with a search for lower electronic states, 2 runs (84 to 89 atoms): 37 to 64 s each on 16 vCPUs (AMD EPYC, Intel Xeon).", "searches for saddles and their ends with a learned potential, and not DFT (89 atoms): 43 s on one shared H100.", "rev-vdW-DF2 force constants of an adsorbate by finite differences in our DFT code (89 atoms): 809 s on 16 vCPUs (Intel Xeon)."]}